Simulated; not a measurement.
{"material": "amorphous Ge₃₈Se₆₂", "family": "infrared chalcogenide glasses", "design": {"base": "Ge", "second": "Se", "second_percent": 62, "third": null, "third_percent": 0, "fourth": null, "fourth_percent": 0}, "nominal_atomic_percent": {"Ge": 38.0, "Se": 62.0}, "method": "One cell of this glass, which learned potentials quenched from the melt and DFT then relaxed. One cell's values scatter about the glass's. The melts were cooled under a load, which was chosen to bring six trial glasses near their measured densities. So fast a quench leaves more disorder than a real glass has, and the composition may really crystallise or unmix. VASP then calculated the cells in r²SCAN+rVV10 at one k-point, without spin. A cell counts as relaxed if no force is over 0.15 eV/Å. A learned potential proposes how the ions follow a strain or a field, and directions in which it slides are pinned. That can leave one cell's modulus a fifth too high. The moduli are Voigt's averages, an upper bound. Neighbours are counted within 0.4 Å of the sum of their covalent radii but not across four-membered rings, and their means are over the atoms. The mean bond length averages each kind of bond's median. The formation energy is from the elements' crystals and molecules, whose runs had their own cutoff and k-meshes, with no correction. The electrons' responses are plain r²SCAN's. The spectrum is of independent electrons on a finer mesh, with the empty bands raised by HSE06's shift. Tauc's line is fitted where α is 100,000 to 400,000 per cm. The index is at 1550 nm, from that spectrum alone. The index leaves out the defects' absorption, below the Tauc gap or under 0.25 eV in r²SCAN. A nearly gapless cell's index can be a fifth from the others'.", "check_against_measurements": {"summary": "Against measurements on chalcogenide films and glasses, this method's mean error, and its root-mean-square error in a change, were: density 3% low and 4% (32 cases, and 1 with no value); Young's modulus 14% low and 20% (32 cases); index 7% high and 11% (18 cases); dielectric constant κ 4% high and 24% (8 cases, and 2 with no value); Tauc gap 22% low and 29% (27 cases). Over amorphous materials of all sorts, they were 1% high and 2% for 50 bond lengths, and 1% high and 13% for 53 coordination numbers. Between like materials the Tauc gap did no better than predicting no change. There were too few cases to judge dielectric constant κ. No formation energy or thermal conductivity was compared.", "properties": {"density": {"bar": "met", "least_change_taken_as_resolved": "10%"}, "Young's modulus": {"bar": "missed, with an error in a change of 20%, against a bar of 13% and 44% for predicting no change", "least_change_taken_as_resolved": "22%"}, "refractive index": {"bar": "missed, with an error in a change of 11%, against a bar of 3.5% and 22% for predicting no change", "least_change_taken_as_resolved": "13%"}, "mean bond length": {"bar": "missed, with an error in a change of 2.7% among films, against a bar of 2% and 22% for predicting no change", "least_change_taken_as_resolved": "4%"}, "mean coordination number": {"bar": "missed, with an error in a change of 13% (15% among films), against a bar of 10% and 69% for predicting no change", "least_change_taken_as_resolved": "17%"}}, "failed": {"Tauc gap, between like materials": "an error in a change of 29%, against a bar of 9% and 24% for predicting no change"}}, "atoms_in_the_cell": {"Ge": 38, "Se": 62}, "density_g_per_cm3": 4.52, "youngs_modulus_gpa": 25.734, "mean_coordination": 2.72, "mean_bond_length_angstrom": 2.402, "formation_energy_ev_per_atom": -0.183, "bulk_modulus_gpa": 18.295, "shear_modulus_gpa": 10.167, "failures": [], "structure_from_the_learned_potential": {"cubic_cell_side_angstrom": 14.096, "positions_angstrom": {"Ge": [[13.572, 10.423, 4.694], [5.591, 1.325, 8.97], [4.92, 11.145, 0.221], [7.773, 0.101, 7.236], [10.478, 2.502, 6.246], [6.872, 3.177, 11.924], [5.192, 13.477, 4.71], [8.359, 8.183, 8.87], [2.716, 2.814, 7.356], [13.98, 3.292, 6.147], [9.053, 6.445, 12.381], [1.056, 7.262, 10.96], [7.943, 13.911, 13.086], [1.394, 12.702, 2.332], [1.608, 2.277, 0.841], [6.71, 10.865, 6.421], [12.895, 10.7, 1.219], [7.758, 11.537, 1.517], [12.345, 12.703, 7.009], [5.643, 0.564, 13.933], [7.401, 7.105, 5.757], [12.981, 2.854, 3.872], [1.475, 8.646, 2.536], [6.301, 5.59, 2.334], [2.814, 5.273, 2.807], [9.512, 4.693, 3.619], [3.471, 8.827, 9.523], [11.665, 12.657, 12.387], [8.844, 7.989, 1.88], [12.403, 4.412, 11.198], [6.072, 8.06, 11.2], [1.362, 4.536, 13.794], [11.884, 11.953, 9.407], [13.173, 1.671, 12.62], [1.022, 9.432, 7.592], [1.703, 9.04, 0.142], [3.363, 1.622, 2.528], [11.645, 8.922, 7.57]], "Se": [[4.373, 5.02, 1.033], [2.984, 3.339, 4.151], [11.965, 4.049, 7.223], [10.349, 7.071, 0.205], [0.688, 5.506, 1.859], [0.765, 11.198, 14.004], [6.889, 5.487, 12.718], [12.847, 12.316, 2.96], [8.778, 2.135, 12.783], [13.084, 8.603, 2.399], [13.82, 1.491, 2.117], [0.707, 1.302, 6.992], [9.969, 12.594, 10.762], [5.985, 1.582, 6.586], [8.567, 3.719, 5.552], [1.434, 4.933, 6.68], [9.798, 1.073, 8.005], [2.153, 10.66, 3.607], [12.633, 2.194, 10.373], [8.715, 13.651, 1.387], [6.591, 7.764, 1.369], [2.979, 7.383, 3.883], [7.098, 10.786, 13.432], [13.559, 12.742, 10.97], [3.167, 8.534, 7.19], [9.437, 7.09, 4.031], [9.395, 10.187, 2.588], [3.354, 6.7, 10.69], [5.792, 5.56, 4.614], [5.573, 11.3, 2.52], [6.577, 3.389, 9.563], [5.145, 10.238, 10.186], [1.26, 0.83, 13.023], [10.102, 4.95, 10.865], [11.221, 10.67, 13.636], [2.723, 14.077, 4.191], [0.13, 7.63, 13.076], [3.935, 9.083, 13.534], [6.444, 6.883, 8.929], [0.619, 11.695, 6.946], [1.168, 9.574, 10.056], [4.616, 11.932, 6.594], [2.538, 2.964, 9.818], [6.272, 9.116, 4.943], [13.817, 5.732, 9.768], [5.671, 1.301, 2.136], [11.16, 10.688, 6.041], [11.33, 1.228, 4.459], [10.129, 7.107, 7.675], [11.964, 9.56, 9.795], [11.589, 0.399, 13.859], [11.803, 4.772, 3.034], [3.38, 0.801, 9.65], [6.893, 13.47, 9.332], [13.61, 7.855, 6.708], [4.766, 2.388, 12.667], [8.227, 10.475, 8.272], [8.148, 4.192, 1.755], [12.915, 3.966, 13.531], [3.812, 13.064, 13.557], [8.735, 8.6, 11.251], [8.139, 12.621, 5.494]]}}, "structure_relaxed_by_dft": {"cubic_cell_side_angstrom": 14.116, "positions_angstrom": {"Ge": [[13.47, 10.338, 4.639], [5.525, 1.334, 9.018], [4.913, 11.184, 0.218], [7.784, 0.176, 7.296], [10.473, 2.554, 6.326], [6.859, 3.189, 11.924], [5.325, 13.53, 4.716], [8.38, 8.245, 8.92], [2.69, 2.788, 7.436], [13.98, 3.341, 6.2], [9.057, 6.448, 12.431], [1.128, 7.252, 10.937], [8.001, 13.914, 13.092], [1.371, 12.657, 2.404], [1.599, 2.258, 0.902], [6.829, 10.93, 6.432], [12.882, 10.711, 1.237], [7.767, 11.581, 1.522], [12.222, 12.637, 6.952], [5.702, 0.555, 13.945], [7.418, 7.105, 5.767], [13.004, 2.846, 3.953], [1.464, 8.598, 2.532], [6.319, 5.611, 2.306], [2.854, 5.266, 2.759], [9.531, 4.687, 3.622], [3.507, 8.918, 9.417], [11.654, 12.677, 12.414], [8.863, 8.014, 1.899], [12.433, 4.412, 11.246], [6.052, 8.091, 11.227], [1.361, 4.501, 13.787], [11.828, 11.968, 9.399], [13.167, 1.646, 12.676], [0.974, 9.422, 7.521], [1.706, 9.071, 0.156], [3.424, 1.626, 2.518], [11.651, 8.871, 7.563]], "Se": [[4.417, 5.017, 0.978], [2.984, 3.356, 4.137], [11.962, 4.127, 7.268], [10.367, 7.095, 0.219], [0.729, 5.579, 1.81], [0.77, 11.253, 14.103], [6.884, 5.501, 12.732], [12.8, 12.294, 3.03], [8.769, 2.15, 12.763], [13.059, 8.568, 2.331], [13.889, 1.434, 2.253], [0.65, 1.314, 7.0], [9.936, 12.579, 10.802], [5.937, 1.596, 6.628], [8.555, 3.71, 5.544], [1.458, 4.958, 6.699], [9.749, 1.23, 8.136], [2.109, 10.614, 3.652], [12.579, 2.178, 10.431], [8.743, 13.687, 1.421], [6.602, 7.803, 1.38], [3.073, 7.376, 3.822], [7.105, 10.817, 13.458], [13.518, 12.803, 10.938], [3.172, 8.684, 7.075], [9.484, 7.088, 4.038], [9.396, 10.215, 2.6], [3.409, 6.736, 10.498], [5.775, 5.605, 4.586], [5.577, 11.38, 2.521], [6.489, 3.434, 9.579], [5.185, 10.295, 10.128], [1.217, 0.799, 13.103], [10.147, 5.004, 10.89], [11.239, 10.666, 13.637], [2.871, 14.055, 4.179], [0.2, 7.617, 13.059], [3.925, 9.127, 13.525], [6.48, 6.917, 8.933], [0.516, 11.674, 6.86], [1.185, 9.575, 9.981], [4.72, 11.983, 6.574], [2.415, 2.924, 9.905], [6.351, 9.163, 4.984], [14.067, 5.515, 9.844], [5.731, 1.372, 2.113], [11.105, 10.58, 5.976], [11.366, 1.216, 4.6], [10.103, 7.09, 7.738], [11.972, 9.573, 9.773], [11.612, 0.353, 13.946], [11.802, 4.697, 2.993], [3.314, 0.772, 9.653], [6.883, 13.53, 9.383], [13.604, 7.769, 6.715], [4.773, 2.342, 12.636], [8.344, 10.529, 8.277], [8.187, 4.239, 1.723], [12.93, 3.952, 13.584], [3.842, 13.105, 13.529], [8.709, 8.625, 11.314], [8.313, 12.704, 5.587]]}}, "run_times": ["melt and quench on a learned NEP in LAMMPS, and an anneal on PET-MAD-S 1.6, 6 runs (100 atoms): 821 to 847 s each on 4 vCPUs (AMD EPYC).", "r²SCAN+rVV10 relaxation in VASP, 6 runs (100 atoms): 348 to 2,432 s each on 16 vCPUs (AMD EPYC, Intel Xeon).", "r²SCAN response to a field in VASP, 4 runs (100 atoms): 1,150 to 2,732 s each on 16 vCPUs (AMD EPYC, Intel Xeon).", "r²SCAN+rVV10 force constants in VASP, 4 runs (100 atoms): 336 to 607 s each on 16 vCPUs (AMD EPYC).", "r²SCAN+rVV10 elastic constants in VASP, 6 runs (100 atoms): 732 to 1,414 s each on 16 vCPUs (AMD EPYC, Intel Xeon).", "HSE06 levels in VASP, 4 runs (100 atoms): 154 to 227 s each on 16 vCPUs (AMD EPYC, Intel Xeon).", "r²SCAN optical spectrum in VASP, 4 runs (100 atoms): 423 to 670 s each on 16 vCPUs (AMD EPYC, Intel Xeon)."]}